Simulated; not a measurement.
{"material": "amorphous SiO₂/largely crystalline HfO₂ with an oxide layer of 75% Ba and 25% V", "family": "dipole layers between amorphous silica and largely crystalline hafnia", "design": {"dopant": "V", "codopant": "Ba", "share": 75}, "added_cations_1e14_per_cm2": {"Ba": 5.44, "V": 1.81}, "method": "Learned potentials made this structure. NEP89 quenched the two films, and PET-MAD relaxed them, and then, with every mass set to 25 u, melted the middle of the stack at 5000 K, held it at 3200 K for 4.5 ps, cooled it to 1400 K in 9 ps and then to 100 K, and relaxed it. r²SCAN at 500 eV (PAW, Γ point, dipole correction) then relaxed it for up to 12 steps, towards 0.12 eV/Å. Atoms tagged 0 stayed where the potentials put them, and those tagged 2 moved as one body. The undoped stacks' and crystalline oxides' values were calculated beforehand in the DFT code, with the same PAW files. A threshold shift is the vacuum step of a blank, which is the same stack with a layer of HfO₂, less this stack's.", "check_against_measurements": "This method missed its check: for six elements, differences between mean shifts were 0.32 V off, where 0.25 was allowed and predicting no change gives 0.44. That supports a large change's direction, and not its size. The other quantities are unchecked. No measured shift was compared for Ba. No measured shift was compared for V.", "limits": "There is no silicon channel, gate metal or fixed charge, and the layer was put at the interface by hand. The potentials have no explicit long-range electrostatics. PET-MAD's energies favour large dipoles more than r²SCAN's do, so it probably exaggerates differences between layers. The slab's free faces can set its gap. The melt's height is fixed by an assumed volume for each oxide, which the added thickness mostly repeats.", "note": "This is one small glass. Its step scatters from glass to glass by 0.6 to 1.2 V, depending on the layer, so only the mean of many is a prediction. A state's shares are as the DFT code divides it among the atoms, and another division would give other shares.", "zero_of_the_shifts": "The blank only adds HfO₂ to HfO₂, which should shift nothing, yet its vacuum step lies 0.26 ± 0.05 V from that of the stack with no layer, for an unknown cause. So the zero of these shifts is unsure by about that much, and those from the blank were mostly more negative than the measured ones.", "threshold_shift_of_all_cells_V": {"mean": -1.229, "standard_error": 0.091, "cells": 128, "mean_from_the_stack_with_no_layer": -0.965}, "r2SCAN": {"vacuum_step_hafnia_less_silica_eV": -0.895, "slab_gap_eV": 2.502, "highest_filled_state_shares": {"O": 0.93, "Si": 0.02, "Hf": 0.0, "Ba": 0.04, "V": 0.0}, "lowest_empty_state_shares": {"O": 0.26, "Si": 0.0, "Hf": 0.02, "Ba": 0.01, "V": 0.71}, "threshold_shift_V": -0.966, "largest_force_left_eV_per_angstrom": 0.247, "dopants": {"Ba": {"effective_coordination_number": 5.12, "oxygen_bond_angstrom": 2.697, "share_of_its_oxygens_on_Si": 0.54, "share_of_its_oxygens_on_Hf": 0.5}, "V": {"effective_coordination_number": 3.87, "oxygen_bond_angstrom": 1.727, "share_of_its_oxygens_on_Si": 0.22, "share_of_its_oxygens_on_Hf": 0.67}}, "Si_O_Si_bridges": 43, "oxygens_on_one_Si": 10, "O_O_bonds": 0}, "structure_from_the_learned_potentials": {"cell_angstrom": [10.5, 10.5, 30.0], "elements": "O O O O Si O Si O O O O O Si O O Si Si Si O Si Si O O O Si O Si O O Si O O O Si O O O O O Si Si O O Si O O O O O Si Si O O O O O O Si Si O Si O O O Si Si O O Si O O Si O Hf Hf O O O O O O O O O O O O Hf O O Hf Hf O O O Hf Hf O O Hf O Hf Hf O Hf Hf Hf Hf O O Hf O Hf O O O O O O O O O O Hf O O O O Hf Hf Hf Hf O O O O Hf O Hf O O Hf O O Ba O Ba O O O V O O O Ba O Ba O O Ba Ba V O", "tags": "0100111100100001010001101111000100100000111011001000101111110001101011012121122222111221122212221112111211211122221211112111212221121222222121111111111111111111111", "positions_angstrom": [[7.958, 3.794, 7.777], [6.35, 8.892, 10.181], [5.118, 6.359, 5.477], [9.864, 5.05, 6.226], [3.167, 9.083, 9.728], [0.906, 3.031, 10.028], [4.42, 3.91, 10.363], [5.393, 0.456, 11.646], [9.252, 0.925, 7.928], [0.346, 1.408, 5.795], [2.468, 1.356, 11.343], [6.62, 9.999, 7.791], [1.799, 3.466, 8.739], [5.679, 4.941, 7.566], [5.818, 0.955, 5.618], [1.258, 8.201, 11.515], [1.825, 1.175, 6.473], [6.76, 10.19, 11.084], [1.164, 7.209, 6.684], [4.845, 2.131, 6.169], [5.746, 4.946, 5.933], [5.989, 3.849, 9.824], [4.045, 6.897, 16.084], [1.703, 10.051, 6.478], [0.859, 1.722, 11.03], [4.956, 6.848, 12.669], [8.88, 8.342, 12.367], [8.569, 7.599, 13.722], [5.318, 7.782, 7.806], [0.31, 5.913, 7.258], [3.46, 8.271, 6.132], [4.478, 2.911, 11.642], [8.858, 8.914, 8.957], [5.643, 9.071, 8.74], [3.949, 7.733, 10.188], [2.117, 8.838, 8.557], [7.311, 4.863, 5.468], [4.976, 3.59, 5.417], [1.847, 2.175, 7.761], [2.095, 8.552, 6.959], [9.587, 7.57, 9.568], [9.367, 5.777, 15.804], [3.895, 1.328, 13.67], [9.296, 1.217, 6.299], [0.012, 1.594, 15.001], [3.356, 3.601, 9.197], [4.357, 10.012, 9.058], [9.771, 6.56, 8.283], [8.726, 7.327, 11.0], [6.4, 3.652, 8.25], [5.002, 7.804, 6.206], [8.697, 2.614, 5.723], [0.589, 7.56, 10.185], [8.28, 0.032, 5.749], [7.76, 0.595, 10.137], [2.251, 9.407, 11.028], [3.881, 5.284, 10.989], [9.104, 0.101, 9.317], [5.604, 6.463, 16.328], [2.307, 7.1, 12.155], [6.719, 10.214, 6.154], [3.318, 1.574, 5.895], [5.481, 2.404, 7.679], [6.51, 7.735, 16.948], [10.079, 2.662, 13.9], [8.514, 4.124, 6.28], [0.104, 2.196, 12.383], [6.064, 8.851, 5.529], [3.977, 1.409, 12.09], [7.803, 9.602, 12.215], [1.253, 4.799, 7.99], [3.872, 6.821, 11.534], [6.318, 2.315, 22.76], [8.298, 9.234, 20.533], [7.783, 2.313, 24.152], [0.284, 5.869, 19.039], [10.06, 4.078, 20.866], [1.065, 5.816, 22.763], [1.066, 9.32, 22.759], [1.068, 2.319, 22.769], [9.041, 9.329, 22.562], [3.829, 7.569, 24.518], [7.68, 0.643, 20.55], [0.036, 2.34, 18.966], [1.494, 6.414, 15.933], [6.635, 4.061, 24.582], [3.792, 9.33, 22.563], [1.088, 4.028, 19.081], [7.733, 2.749, 19.298], [3.828, 4.067, 24.529], [5.205, 7.564, 23.053], [7.788, 5.812, 24.151], [2.448, 0.068, 20.146], [1.39, 7.568, 24.572], [9.044, 2.316, 22.57], [5.199, 0.566, 23.052], [4.421, 3.776, 17.909], [1.43, 8.826, 17.813], [7.67, 7.311, 20.814], [10.449, 0.569, 23.054], [4.931, 0.575, 20.93], [2.651, 7.236, 17.571], [4.171, 9.291, 20.154], [6.641, 7.564, 24.578], [6.254, 6.86, 19.34], [6.263, 1.317, 19.184], [7.788, 9.317, 24.148], [3.25, 1.995, 20.449], [10.293, 0.326, 20.912], [5.884, 2.455, 17.396], [2.538, 5.816, 24.148], [6.315, 9.315, 22.763], [2.536, 2.317, 24.157], [9.075, 4.068, 24.526], [6.97, 10.489, 17.297], [1.384, 0.566, 24.581], [4.397, 8.028, 18.4], [4.838, 9.751, 15.938], [5.098, 5.288, 20.061], [7.974, 5.833, 18.876], [9.075, 0.565, 24.527], [10.289, 7.775, 20.944], [4.935, 2.738, 19.769], [9.29, 6.011, 20.352], [6.632, 0.566, 24.578], [3.694, 3.52, 16.131], [3.826, 0.569, 24.525], [1.387, 4.07, 24.583], [10.453, 7.569, 23.05], [9.226, 2.1, 20.406], [0.858, 9.211, 19.775], [10.452, 4.065, 23.058], [6.426, 9.04, 19.492], [9.042, 5.818, 22.566], [9.08, 7.57, 24.519], [3.795, 5.814, 22.566], [2.536, 9.32, 24.147], [3.792, 2.321, 22.571], [5.2, 4.062, 23.057], [2.695, 2.661, 18.578], [6.316, 5.812, 22.766], [3.344, 5.94, 20.529], [4.881, 7.544, 20.982], [4.615, 0.056, 18.441], [7.408, 5.466, 12.992], [6.162, 5.583, 15.125], [2.138, 1.389, 16.228], [10.432, 0.546, 10.244], [5.641, 5.468, 17.642], [2.452, 7.811, 20.061], [5.604, 9.464, 17.355], [2.854, 5.43, 18.498], [0.004, 8.758, 12.388], [9.458, 9.187, 18.931], [9.212, 8.321, 16.416], [0.529, 4.12, 14.228], [3.468, 5.102, 14.176], [2.439, 4.03, 20.736], [8.523, 3.105, 13.968], [6.104, 1.404, 14.945], [8.068, 3.913, 17.095], [0.385, 5.112, 15.709], [0.558, 4.021, 16.984]]}, "structure_after_r2SCAN": {"cell_angstrom": [10.5, 10.5, 30.0], "elements": "O O O O Si O Si O O O O O Si O O Si Si Si O Si Si O O O Si O Si O O Si O O O Si O O O O O Si Si O O Si O O O O O Si Si O O O O O O Si Si O Si O O O Si Si O O Si O O Si O Hf Hf O O O O O O O O O O O O Hf O O Hf Hf O O O Hf Hf O O Hf O Hf Hf O Hf Hf Hf Hf O O Hf O Hf O O O O O O O O O O Hf O O O O Hf Hf Hf Hf O O O O Hf O Hf O O Hf O O Ba O Ba O O O V O O O Ba O Ba O O Ba Ba V O", "tags": "0100111100100001010001101111000100100000111011001000101111110001101011012121122222111221122212221112111211211122221211112111212221121222222121111111111111111111111", "positions_angstrom": [[7.958, 3.794, 7.777], [6.401, 8.856, 10.137], [5.118, 6.359, 5.477], [9.864, 5.05, 6.226], [3.162, 9.047, 9.744], [0.914, 2.945, 10.002], [4.455, 3.921, 10.381], [5.502, 0.407, 11.568], [9.252, 0.925, 7.928], [0.346, 1.408, 5.795], [2.653, 1.197, 10.84], [6.62, 9.999, 7.791], [1.799, 3.466, 8.739], [5.679, 4.941, 7.566], [5.818, 0.955, 5.618], [1.27, 8.07, 11.534], [1.825, 1.175, 6.473], [6.867, 10.108, 11.06], [1.164, 7.209, 6.684], [4.845, 2.131, 6.169], [5.746, 4.946, 5.933], [6.014, 3.821, 9.824], [3.791, 5.877, 15.75], [1.703, 10.051, 6.478], [1.014, 1.485, 10.777], [5.091, 7.208, 12.641], [8.856, 8.144, 12.348], [8.47, 7.278, 13.602], [5.318, 7.782, 7.806], [0.31, 5.913, 7.258], [3.46, 8.271, 6.132], [4.432, 2.819, 11.578], [8.858, 8.914, 8.957], [5.643, 9.071, 8.74], [3.941, 7.685, 10.16], [2.117, 8.838, 8.557], [7.311, 4.863, 5.468], [4.976, 3.59, 5.417], [1.847, 2.175, 7.761], [2.095, 8.552, 6.959], [9.591, 7.56, 9.555], [9.121, 4.849, 15.482], [3.667, 1.005, 13.349], [9.296, 1.217, 6.299], [-0.554, 1.155, 14.662], [3.331, 3.734, 9.242], [4.357, 10.012, 9.058], [9.771, 6.56, 8.283], [8.704, 7.244, 10.922], [6.4, 3.652, 8.25], [5.002, 7.804, 6.206], [8.697, 2.614, 5.723], [0.591, 7.519, 10.168], [8.28, 0.032, 5.749], [7.895, 0.541, 10.186], [2.246, 9.309, 11.078], [4.16, 5.282, 11.174], [9.158, 0.041, 9.268], [5.362, 5.46, 15.888], [2.34, 6.976, 12.127], [6.719, 10.214, 6.154], [3.318, 1.574, 5.895], [5.481, 2.404, 7.679], [6.293, 6.691, 16.54], [9.91, 2.194, 13.452], [8.514, 4.124, 6.28], [0.364, 1.627, 12.222], [6.064, 8.851, 5.529], [4.001, 1.244, 11.83], [7.823, 9.462, 12.236], [1.253, 4.799, 7.99], [3.97, 6.889, 11.615], [6.174, 1.122, 22.347], [8.06, 8.081, 20.178], [7.639, 1.12, 23.739], [0.139, 4.754, 18.674], [9.909, 2.901, 20.441], [0.921, 4.622, 22.35], [0.922, 8.127, 22.346], [0.924, 1.125, 22.356], [8.897, 8.135, 22.149], [3.685, 6.376, 24.106], [7.528, -0.479, 20.111], [-0.097, 1.205, 18.506], [1.218, 5.633, 15.67], [6.491, 2.868, 24.169], [3.648, 8.136, 22.15], [0.942, 2.905, 18.706], [7.63, 1.613, 18.806], [3.684, 2.874, 24.116], [5.061, 6.37, 22.64], [7.644, 4.619, 23.738], [2.315, -1.08, 19.811], [1.246, 6.375, 24.158], [8.9, 1.123, 22.157], [5.055, -0.628, 22.639], [4.269, 2.737, 17.534], [1.207, 7.788, 17.524], [7.498, 6.122, 20.407], [10.305, -0.625, 22.641], [4.808, -0.578, 20.543], [2.458, 6.218, 17.298], [4.031, 8.154, 19.8], [6.497, 6.37, 24.165], [6.116, 5.717, 18.892], [6.133, 0.222, 18.734], [7.644, 8.124, 23.735], [3.124, 0.844, 20.025], [10.17, -0.79, 20.526], [5.681, 1.396, 16.944], [2.394, 4.622, 23.735], [6.171, 8.121, 22.35], [2.392, 1.124, 23.744], [8.931, 2.874, 24.113], [6.782, 9.408, 16.933], [1.24, -0.628, 24.168], [4.236, 6.974, 18.02], [4.604, 8.714, 15.598], [4.919, 4.137, 19.531], [7.83, 4.687, 18.43], [8.931, -0.628, 24.114], [10.148, 6.577, 20.558], [4.805, 1.606, 19.377], [9.122, 4.847, 19.941], [6.488, -0.628, 24.164], [3.422, 2.668, 15.799], [3.682, -0.625, 24.112], [1.243, 2.876, 24.17], [10.309, 6.375, 22.637], [9.093, 0.946, 19.958], [0.689, 8.092, 19.465], [10.308, 2.872, 22.644], [6.264, 7.877, 19.108], [8.898, 4.625, 22.153], [8.936, 6.376, 24.106], [3.651, 4.62, 22.153], [2.392, 8.127, 23.734], [3.648, 1.127, 22.158], [5.056, 2.869, 22.644], [2.55, 1.557, 18.164], [6.172, 4.618, 22.354], [3.195, 4.794, 20.124], [4.728, 6.349, 20.569], [4.455, -1.036, 18.102], [7.314, 5.098, 12.634], [5.839, 4.721, 14.561], [1.756, 0.725, 15.69], [10.602, 0.346, 9.997], [5.504, 4.399, 17.136], [2.299, 6.661, 19.649], [5.391, 8.377, 16.992], [2.673, 4.348, 18.127], [-0.014, 8.542, 12.431], [9.266, 8.072, 18.643], [9.037, 7.379, 16.209], [0.49, 3.502, 13.914], [3.228, 4.183, 13.81], [2.302, 2.875, 20.346], [8.489, 2.814, 13.117], [5.834, 0.191, 14.56], [7.929, 2.782, 16.592], [0.192, 4.297, 15.459], [0.419, 3.079, 16.619]]}, "run_times": ["melt and quench of 2 cells with the learned potential PET-MAD, 64 runs (163 atoms): 2,195 to 5,053 s each on 4 vCPUs (AMD EPYC, Intel Xeon).", "r²SCAN relaxation, 128 runs (163 atoms): 127 to 901 s each on 16 vCPUs (AMD EPYC, Intel Xeon).", "HSE06 single point, 4 runs (163 atoms): 440 to 866 s each on 16 vCPUs (AMD EPYC, Intel Xeon)."]}